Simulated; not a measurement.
{"fragment": "Al(CH3)2", "formula": "AlC2H6", "covered_by": "N(CH3)2*, 6 in the cell, or 4.4 a nm²", "face": "γ-TiAl(110)", "about": "Part of a network of reactions for the thermal atomic layer deposition of TiAl on itself. The slab was cut from the crystal at rev-vdW-DF2's lattice (a = 2.808, c = 4.064 Å), and is 8.4 Å thick, with its lowest 57% of atoms held and Al outermost. Its indices are those of the usual four-atom cell, whose a is √2 times that one. In rev-vdW-DF2 it had the lowest surface energy, by only 1 to 3%, of 8 endings of 5 low-index faces that aren't polar, each in its smallest cell, at chemical potentials midway between those of the film's equilibria with its two neighbouring solids. In rev-vdW-DF2's tests of this slab with Cl, CO and an adatom, a finer k-mesh than the energies' moved an energy of adsorption by up to 0.02 eV (1.3%), a wider cell (where the site was the same) by 0.02 eV (1.4%), and more held layers by 0.09 eV (6.0%), where the percentages are of those energies' mean size. The film is taken to be this form of the crystal, though it may grow in another, or be amorphous. The clean slab has no moment in rev-vdW-DF2, but r²SCAN+rVV10 has a magnetic state that is 5 meV an atom lower, which isn't used.", "method": "Plane-wave PAW DFT in our DFT code. rev-vdW-DF2 made the structures and vibrations, from starts that learned potentials proposed, and r²SCAN+rVV10, optB88-vdW and RPBE are single points on those structures. optB88-vdW is close kin to rev-vdW-DF2, so their agreement shows little. RPBE has no dispersion, so it binds large fragments too weakly, to the slab and to each other. A star marks what is adsorbed. Energies are electronic, with no zero-point energy unless they say so. PET-MAD ran with D3 dispersion. The slab is Al48Ti36, with its lowest 48 atoms held, in a cell of 1.37 nm² by 25 Å, with a dipole correction. Its k-mesh is 2×2 shifted for structures and 3×3 for energies, which are extrapolated from a Gaussian smearing of 0.2 eV. Each energy had a search for lower electronic states. rev-vdW-DF2's also tested for a magnet, and the other methods have spin only where it found one. In a bond or a structure the slab's atoms are marked (s) and the layer's (l), and z is from the slab's highest atom under the layer alone. Atoms count as bonded within 1.22 times the sum of their covalent radii plus 0.1 Å, and hollows of different stacking aren't told apart. Wavenumbers are with the slab held still, so by the reduced mass the stretch of a bond to one of its atoms is too low, by up to about half where that atom is much the lighter. The layer is held still too, so the stretch of a heavy atom's bond to one of its light atoms can be several times too low. The layer's copies are spectators, and whatever the equation names is added to them. Every structure has that same count, which stay whole on the slab but are arranged anew, and its energy is taken against the layer alone, as its own search arranged it, which needn't be the lowest way. What is added can squeeze the spectators into the rest of a small cell, which can cost more than on a wide face at this coverage. Only a metal atom that is added, bare or in a complex, may bond to spectators, and not if one of its ligands is their like. Any other bond to one counts as another species, and so as another step. Whether such a layer would form, or last at a process's temperature, isn't tested here.", "the_layer_alone_in_rev-vdW-DF2": {"copies_by_their_bonds": {"N to 2 Al": 4, "N to 1 Al": 2}}, "known_errors": ["Against 9 binding energies of H, O and small molecules on Ru, Rh and Ir, derived from measurements, the mean absolute error was 0.33 eV (29% of the mean size) in rev-vdW-DF2, 0.49 (43%) in r²SCAN+rVV10, 0.33 (29%) in optB88-vdW and 0.29 (25%) in RPBE. In rev-vdW-DF2, all of them were too strong. RPBE's error is mostly that of NH₃ and two alkanes, which it binds too weakly or not at all. In rev-vdW-DF2, 7 differences between them of over 0.2 eV (0.61 on average) were 25% off, and 100% had the right sign. So rev-vdW-DF2 missed our pass mark (0.2 eV and 25%, with differences under 50% off and 85% right in sign). Trends between faces are barely tested. No measured case had a halogen, a precursor or a large ligand, or was on Mo or a compound.", "In all 26 whole reactions that were checked against tabulated enthalpies (of metal halides, carbonyls and RuO₄), all four methods put the way from the gaseous precursor to the film too far uphill, by a mean 1.6 to 1.9 eV a molecule (47% to 57% of the mean size). Their spread doesn't show this error, and how it's shared among the steps is unknown.", "That check is of clean faces. Among spectators only two values were checked, water's binding among O on Ru and CO's barrier to burning among O on Rh (with 0.44 of a layer, against the measured 0.5), and the mean absolute error was 0.18 eV (20% of the mean size) in rev-vdW-DF2, 0.33 (37%) in r²SCAN+rVV10, 0.18 (21%) in optB88-vdW and 0.27 (30%) in RPBE. These are too few for a pass.", "A lower arrangement may exist. A fragment that is no step's reactant has seldom had such a start.", "Of 161 random states and tops on covered faces, a search twice as long from another seed found one lower by over 0.1 eV for 29 (18%), by 1.12 eV at most, and only a higher one for 25. It found one for 1 of the 2 that had none.", "In 14 random cases with no spin in the narrower cells, VASP's r²SCAN+rVV10 gave the saddles' heights over their two ends within 0.008 eV of this program's on average (1.0% of their mean size), and 0.04 eV at worst."], "search": "The learned potential PET-MAD relaxed 68 starts, and then 32 changes to the lowest. Some were set aside, as a spectator broke up (6 starts); one of the slab's atoms left its site (4 starts); it broke up (2 starts); it bonded to a spectator (1 start). Another learned potential relaxed the lowest again. DFT relaxed 5 of the proposed structures.", "reaction": "Al(solid) + 2 CH4(g) → Al(CH3)2* + H2(g)", "its_energy_eV": {"covered": {"rev-vdW-DF2": 0.87, "r²SCAN+rVV10": 0.75, "optB88-vdW": 0.64, "RPBE": 2.11, "range": "1.47 eV, 135% of their mean size (0.23 eV without RPBE)", "signs": "agree"}, "clean": {"rev-vdW-DF2": 0.55, "r²SCAN+rVV10": 0.59, "optB88-vdW": 0.42, "RPBE": 1.12}}, "rise_from_the_clean_face_eV": {"rev-vdW-DF2": 0.32, "r²SCAN+rVV10": 0.16, "optB88-vdW": 0.22, "RPBE": 0.99, "range": "0.83 eV, 196% of their mean size (0.16 eV without RPBE)", "signs": "agree"}, "in_rev-vdW-DF2": {"bonded": "Al to 2 Al and 1 Ti; Al to a spectator's N", "bonded_on_the_clean_face": "Al to 4 Al and 1 Ti", "bonds_to_the_slab_Å": {"Al1–Al(s)": [2.73, 2.85], "Al1–Ti(s)": [3.01]}, "own_bonds_Å": {"Al1–C2": 2.05, "C2–H3": 1.1, "C2–H4": 1.11, "C2–H5": 1.1, "Al1–C6": 2.0, "C6–H7": 1.1, "C6–H8": 1.11, "C6–H9": 1.1}, "bader_charge_e": 0.25, "bader_charges_e": {"Al1": 1.78, "C2": -0.73, "H3": -0.03, "H4": -0.01, "H5": -0.01, "C6": -0.69, "H7": -0.01, "H8": -0.02, "H9": -0.02}, "work_function_eV": {"the_layer_alone": 3.45, "with_it": 3.71}, "wavenumbers_cm-1": "88 117 153 176 215 249 264 290 299 505 524 603 636 644 687 1147 1170 1389 1393 1395 1413 2892 2905 2994 3008 3041 3042", "to_the_nearest_spectators_Å": ["Al1–N(l) 2.00", "H7–H(l) 1.85", "H5–H(l) 1.93", "H3–H(l) 1.95"], "structure_Å": "Al1 0.00 0.00 1.37; C2 0.94 1.65 2.15; H3 2.01 1.88 2.05; H4 0.79 1.46 3.24; H5 0.37 2.55 1.89; C6 -1.52 -0.42 2.59; H7 -1.67 -1.51 2.58; H8 -1.24 -0.14 3.63; H9 -2.50 0.03 2.38; Ti(s) -0.28 -0.23 -1.62; Al(s) 1.80 -1.64 -0.12; Al(s) 1.72 1.24 -0.35; N(l) 1.36 -1.40 1.80; H(l) -2.77 -2.81 3.30; H(l) 0.18 4.41 2.40; H(l) 3.72 2.61 1.45"}, "doubts": ["Some of these results are doubtful; see the notes after them."], "notes_on_the_results": {"doubts": ["In rev-vdW-DF2 5 of 7 starts of Al(CH3)2* on the clean face didn't stay as they were. The lowest of those became Al(CH3)* + CH3*, 0.29 eV below the given state, which may be short-lived."]}, "run_times": ["a search for a fragment's layers with the learned potential PET-MAD (192 atoms): 5,707 s on 16 vCPUs (AMD EPYC).", "anneals by molecular dynamics, and relaxations with a learned potential, and not DFT (138 atoms): 104 s on one shared H100.", "relaxations with a learned potential, and not DFT, 2 runs (138 to 147 atoms): 1 to 2 s each on one shared H100.", "rev-vdW-DF2 relaxation of a slab in our DFT code, 10 runs (138 to 147 atoms): 102 to 244 s each on 16 vCPUs (AMD EPYC, Intel Xeon).", "rev-vdW-DF2 single point on a slab in our DFT code, with a search for lower electronic states, 5 runs (138 to 147 atoms): 29 to 531 s each on 16 vCPUs (AMD EPYC, Intel Xeon).", "a search for a fragment's poses with the learned potential PET-MAD (93 atoms): 303 s on 16 vCPUs (AMD EPYC).", "a search for a fragment's poses among spectators with the learned potential PET-MAD (147 atoms): 687 s on 16 vCPUs (AMD EPYC).", "r²SCAN+rVV10 single point on a slab in our DFT code, with a search for lower electronic states, 2 runs (138 to 147 atoms): 457 to 465 s each on 16 vCPUs (Intel Xeon).", "optB88-vdW single point on a slab in our DFT code, with a search for lower electronic states, 2 runs (138 to 147 atoms): 162 to 239 s each on 16 vCPUs (Intel Xeon).", "RPBE single point on a slab in our DFT code, with a search for lower electronic states, 2 runs (138 to 147 atoms): 39 to 144 s each on 16 vCPUs (AMD EPYC, Intel Xeon).", "rev-vdW-DF2 force constants of an adsorbate by finite differences in our DFT code, 2 runs (147 atoms): 356 to 1,196 s each on 16 vCPUs (AMD EPYC, Intel Xeon)."]}